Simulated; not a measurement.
{"formula": "BiSbTe3", "space_group": "P2/m", "property": "a dopant's or impurity's charge states, levels and formation energy", "of": {"defect": "interstitial Mn"}, "series": ["Guests between the atoms in BiSbTe3 (P2/m)", "Mn between the atoms in different crystals"], "results": {"r²SCAN+rVV10": {"method": {"name": "r²SCAN+rVV10 supercell at one k-point, searched from several starting structures in PBEsol, corrected for its size, and set against HSE06's band edges, with the energies of the states that are stable or nearly so from a larger supercell of 100 atoms at four k-points", "program": "VASP 6.6.1 for the supercells and the alignment of the band edges, and our DFT code for the host's permittivities, gap in HSE06 and competing phases, with our own scripts for the search, the relaxations and the size correction", "known_error": "As it's run here, against 10 measured levels of interstitials (all in Si or Ge), this method was 0.08 eV off on average, or 7% of the gap (18% at worst), where guessing mid-gap is 27% off. Any that it didn't find in the gap (2) count as at its edge. That passed our mark. For impurities of all sorts it missed our pass mark in Ge, since it lacked over a fifth of the levels and it often mistook the change from one guest to another: 29 levels were 24% of the gap off on average, and mostly too high. The tests of the method as it's run here weren't blind: the calculation, and our rules for which values count, were refined after results on those cases had been seen, though nothing was fitted to them. Formation energies were checked only for 8 interstitial 3d metals in Si, and were 0.43 eV (16%) from measured ones on average, and mostly too low.", "formation_energies": "They are VASP's, all lowered by 0.03 eV, which is our DFT code's difference from it on single points at a charge of +2, each with its own elements. That is because VASP's PAW files here are lighter."}, "values": {"host_band_gap_in_HSE06_eV": 0.6, "stable_charges": [2, 1], "further_charges_may_be_stable": true, "transition_levels": [{"charges": "+2/+1", "above_valence_band_eV": null, "below_conduction_band_eV": null}], "formation_energy_with_fermi_level_at_valence_band_top_eV": {"+2": 0.22, "+1": null}, "formation_energy_with_fermi_level_in_mid_gap_eV": 0.82, "growth_for_these_energies": {"favours_the_defect": "most", "chemical_potentials_from_elements_at_0_K_eV": {"Mn": -1.04}, "in_equilibrium_with": ["elemental Sb", "solid Sb₂Te₃ from the Materials Project", "solid MnTe from our own calculations"]}, "unpaired_electrons": {"+2": 5}}, "bader_charges": {"method": "Bader's partition of r²SCAN+rVV10's density in our DFT code, on VASP's structures and spins, in units of e. They are usually much smaller than formal charges.", "by_the_cell's_charge": {"+2": {"guest": 0.99, "nearest_neighbours": [{"element": "Sb", "count": 2, "mean_charge": 0.62, "in_the_perfect_crystal": 0.6}, {"element": "Te", "count": 6, "mean_charge": -0.48, "in_the_perfect_crystal": -0.38}]}}}, "second_code": {"method": "Our DFT code repeated the stable states in r²SCAN+rVV10 as single points on VASP's structures and spins, with its own PAW files and its own energies of the elements. It then searched each for a lower electronic state, with the spin free and the atoms held. The structures, the band edges, any change in a larger supercell and any hydrogen-like estimate are taken from the first calculation, so those aren't checked.", "formation_energy_from_the_elements_in_mid_gap": {"VASP_eV": -0.19, "dft_eV": -0.22, "difference_as_percent": -14.7}, "search_by_charge": {"+2": "It found no state more than 0.05 eV lower."}}}, "HSE06": {"method": {"name": "HSE06 supercell at one k-point, with the atoms relaxed from where r²SCAN+rVV10 left them after a search in PBEsol, and corrected for its size, with r²SCAN+rVV10's changes of energy in a larger supercell of 100 atoms at four k-points", "program": "Our DFT code, after the semilocal runs in VASP 6.6.1, with our own scripts for the search, the relaxations and the size correction", "known_error": "As it's run here, against 9 measured levels of interstitials (all in Si or Ge), this method was 0.13 eV off on average, or 12% of the gap (28% at worst), where guessing mid-gap is 26% off. Any that it didn't find in the gap (2) count as at its edge. That missed our pass mark, since it lacked over a fifth of the levels. It gave no value for 1 more. For impurities of all sorts it missed our pass mark in Ge, since it lacked over a fifth of the levels and it often mistook the change from one guest to another: 30 levels were 24% of the gap off on average, and mostly too high. The tests of the method as it's run here weren't blind: the calculation, and our rules for which values count, were refined after results on those cases had been seen, though nothing was fitted to them."}, "values": {"host_band_gap_eV": 0.63, "stable_charges": null, "transition_levels": [{"charges": "+2/+1", "above_valence_band_eV": null, "below_conduction_band_eV": null}, {"charges": "+1/0", "above_valence_band_eV": null, "below_conduction_band_eV": null}]}}, "DD-RSH-CAM": {"method": {"name": "DD-RSH-CAM supercell at one k-point, with the atoms relaxed from where r²SCAN+rVV10 left them after a search in PBEsol, and corrected for its size, with r²SCAN+rVV10's changes of energy in a larger supercell of 100 atoms at four k-points", "program": "Our DFT code, after the semilocal runs in VASP 6.6.1, with our own scripts for the search, the relaxations and the size correction", "known_error": "As it's run here, against 9 measured levels of interstitials (all in Si or Ge), this method was 0.23 eV off on average, or 20% of the gap (54% at worst), and mostly too high, where guessing mid-gap is 26% off. Any that it didn't find in the gap (2) count as at its edge. That missed our pass mark, since it lacked over a fifth of the levels. It gave no value for 1 more. For impurities of all sorts it missed our pass mark in Ge, since it lacked over a fifth of the levels and it often mistook the change from one guest to another: 30 levels were 23% of the gap off on average, and mostly too high. The tests of the method as it's run here weren't blind: the calculation, and our rules for which values count, were refined after results on those cases had been seen, though nothing was fitted to them."}, "values": {"host_band_gap_eV": 0.47, "stable_charges": null, "transition_levels": [{"charges": "+2/+1", "above_valence_band_eV": null, "below_conduction_band_eV": null}, {"charges": "+1/0", "above_valence_band_eV": null, "below_conduction_band_eV": null}]}}}, "agreement": "This defect has settled charges or levels only in r²SCAN+rVV10, so no other functional confirms them.", "formation_energy_from_the_elements_in_mid_gap": {"about": "The guest comes from its element at 0 K, and any atom that it replaces returns to its own, so no compound limits their chemical potentials. The Fermi level is in the middle of HSE06's gap, and each method has its own lowest charge there. The elements have r²SCAN's structures and magnetic orders in each method, but for weak moments and moves worth under 0.05 eV, and any change that r²SCAN found in a larger supercell is added in each. Unless it's noted otherwise, the r²SCAN and rev-vdW-DF2 values are VASP's, shifted by our DFT code's difference from it on single points in r²SCAN. The HSE06 value comes from the same code and supercells as its levels, with no dispersion forces. The rev-vdW-DF2 value comes from single points in VASP on r²SCAN's structures and spins, at each charge within 0.5 eV of the lowest in r²SCAN. HSE06's and rev-vdW-DF2's formation energies haven't been checked against measurements.", "r²SCAN+rVV10": {"program": "VASP, shifted towards our DFT code", "charge": 2, "energy_eV": -0.22}, "HSE06": {"no_value": "It isn't settled in this method."}, "rev-vdW-DF2": {"program": "VASP, shifted towards our DFT code", "charge": 2, "energy_eV": 0.56}, "agreement": {"on_the_sign": "they disagree", "spread_eV": 0.78, "spread_as_percent_of_the_mean_size": 200}}, "explaining_quantities": {"about": "These are for the first supercell, and the charges that came out stable, except those whose energy is only an estimate. Each functional relaxes from the last one's structure, and stops once it's predicted to gain under 8 meV more (16 in r²SCAN, after its first step), so distances may be a few hundredths of an Å off its own minimum, or still the last one's. One k-point can split bonds that should be equal, by as much as 6% for a soft centre in a narrow gap, and so a splitting of that size doesn't show a real distortion. A guest's move off its site may be false too. Orbitals are Kohn–Sham ones at the supercell's one k-point, which misses the band edges, and count from that functional's own valence-band top with no correction for the cell's charge, so they aren't transition levels. The nearest atoms needn't all be bonded.", "host_band_edges_on_r²SCAN+rVV10's_structure_with_the_mean_potentials_aligned": {"r²SCAN+rVV10": {"valence_band_top_eV": 0.0, "conduction_band_bottom_eV": 0.44}, "HSE06": {"valence_band_top_eV": -0.16, "conduction_band_bottom_eV": 0.44}}, "host_static_permittivity_in_r²SCAN_principal_values": [27.1, 157.0, 159.9], "r²SCAN+rVV10": {"moments_and_shares": "within VASP's atomic spheres", "by_charge": {"+2": {"nearest_atoms_Å": {"Te": [2.86, 2.86, 2.88, 2.88, 2.9, 2.9], "Sb": [3.43, 3.44]}, "largest_move_of_a_host_atom_Å": 0.24, "the_cell's_moment_μB": 5, "moment_on_the_guest_μB": 4.29, "highest_filled_orbital": {"eV": -0.23, "percent_on_the_guest": 1}, "lowest_empty_orbital": {"eV": 0.61, "percent_on_the_guest": 5}}}}, "HSE06": {"moments_and_shares": "Hirshfeld's and Voronoi's, in our DFT code", "by_charge": {"+2": {"is_settled": false, "nearest_atoms_Å": {"Te": [2.89, 2.89, 2.9, 2.9, 2.92, 2.92], "Sb": [3.44, 3.44]}, "largest_move_of_a_host_atom_Å": 0.23, "the_cell's_moment_μB": 5, "moment_on_the_guest_μB": 4.51, "highest_filled_orbital": {"eV": -0.22, "percent_on_the_guest": 1}, "lowest_empty_orbital": {"eV": 0.89, "percent_on_the_guest": 2}}}}, "DD-RSH-CAM": {"moments_and_shares": "Hirshfeld's and Voronoi's, in our DFT code", "by_charge": {"+2": {"is_settled": false, "nearest_atoms_Å": {"Te": [2.91, 2.91, 2.92, 2.92, 2.94, 2.94], "Sb": [3.44, 3.44]}, "largest_move_of_a_host_atom_Å": 0.24, "the_cell's_moment_μB": 5, "moment_on_the_guest_μB": 4.67, "highest_filled_orbital": {"eV": -0.25, "percent_on_the_guest": 0}, "lowest_empty_orbital": {"eV": 0.71, "percent_on_the_guest": 1}}}}}, "structure": {"host": {"relaxed_in": "r²SCAN+rVV10", "relaxed_by": "our DFT code", "cell": {"a": 7.526, "b": 4.339, "c": 10.692, "beta": 103.61}, "sites": [["Bi", "2m", 0.3967, 0, 0.1951], ["Sb", "2n", 0.1013, 0.5, 0.8084], ["Te", "1a", 0, 0, 0], ["Te", "1e", 0.5, 0.5, 0], ["Te", "2m", 0.2064, 0, 0.646], ["Te", "2n", 0.2771, 0.5, 0.3604]], "starting_structure": "an ordered model of a disordered alloy, made by putting other elements into a structure from the Materials Project or the Crystallography Open Database and relaxing it with the learned potential PET-OMat"}, "defect_in_r²SCAN+rVV10": {"supercell_vectors_Å": [[-7.526, 8.678, 0.004], [5.016, 4.339, 10.388], [2.51, 8.678, -10.393]], "the_16_nearest_atoms_from_the_guest_by_charge_Å": {"+2": [["Te", 1.15, -2.09, 1.58], ["Te", -1.15, 2.1, -1.57], ["Te", 2.45, 0.01, -1.51], ["Te", -2.45, 0.01, 1.52], ["Te", -1.16, -2.13, -1.58], ["Te", 1.16, 2.14, 1.58], ["Sb", 0.01, -0.01, -3.43], ["Sb", -0.01, 0.02, 3.44], ["Te", -2.48, -4.35, 1.42], ["Te", 2.49, -4.35, -1.43], ["Te", 2.48, 4.37, -1.41], ["Te", -2.49, 4.36, 1.44], ["Te", -5.09, 0.01, -1.4], ["Te", 5.09, 0.0, 1.41], ["Bi", -3.8, 2.12, -3.17], ["Bi", 3.8, -2.11, 3.18]]}}}, "notes": {"on all the methods": ["Charges from +5 to +1 were calculated, in a supercell of 50 atoms whose images lie 11.5 Å apart. There, at one mean-value k-point, away from Γ, VASP relaxed 108 defect structures with PBEsol, and then, with r²SCAN+rVV10, the best at each charge that the defect held. A relaxation stops, often at its first step in the second functional, once it is predicted to gain under 4 meV more in the first or 8 meV in the second (16 after its first step), and that gain is counted. One that runs out of steps may have up to 50 meV left. The size correction (after Kumagai and Oba) uses a static permittivity of 27 to 160 by axis. Across a direct gap of only 0.47 eV that permittivity may be too large, and so the correction too small. It may also be unconverged. Of the structures in PBEsol, 48 began from random places, at charges of +2 and +1, and two of these came to no usable end. An earlier best structure at each such charge was also relaxed further in PBEsol, towards a tolerance of 0.2 meV. Where PBEsol left other forms near the best there, the lowest few were relaxed in r²SCAN+rVV10 too. Last, three in PBEsol began from the best structure of a nearby charge. That stage found no clearly lower state that is counted.", "Only its likeliest places and some random ones were calculated, so a lower one may have been missed.", "A guest that takes a host atom's site, and leaves that atom between the others, can count as this defect too, but the search often misses such forms. The values aren't compared with those of the two as separate defects, which may cost less.", "Only the nearest neighbours are listed, so longer bonds may be left out.", "Every value leaves out spin–orbit coupling, which in r²SCAN+rVV10 narrows the host's gap by 0.35 eV (78%).", "The host was relaxed with its symmetry kept. On a coarser k-mesh that both codes took, VASP's gap with the supercell's PAW files differs from our DFT code's in HSE06 by −0.069 eV (−11.4%), and in DD-RSH-CAM by −0.055 eV (−11.9%). The conduction-band bottom is set by our DFT code's gap, so depths below it from VASP's cells would change by as much against VASP's own.", "DD-RSH-CAM's share of exact exchange comes from the electronic permittivity in r²SCAN, and wasn't made self-consistent. Fitted to the screening in the random-phase approximation on r²SCAN's bands, its inverse range is 1.17 Å⁻¹.", "Spin–orbit coupling closes the host's gap in r²SCAN, or nearly does, and may invert its bands, so that gap's change may understate how far the edges move.", "The search can still miss a lower structure. In 91 settled defects of a random sample, twelve further random starting structures at each charge that they held lowered the least energy at some Fermi level by over 0.1 eV in 11, in r²SCAN's first supercell. The median of those falls was 0.4 eV (17% of the gap), and the largest 1.9 eV. Counting unstable charges too, 27 of 424 states fell by over 0.1 eV. This record's search had one more round than was tested there, and how often that still misses a structure wasn't measured.", "To scale any error here, 0.1 eV is 17% of this crystal's gap in HSE06. The tests and other runs of ours that the methods' notes cite mostly used earlier builds of the programs."], "on r²SCAN+rVV10": ["Aligned by the mean electrostatic potential, HSE06's valence-band top lies 0.16 eV below r²SCAN+rVV10's, and its conduction-band bottom 0.01 eV above r²SCAN+rVV10's, whose gap is 0.44 eV with the supercell's settings. Unless it is said below, a deep level stays put while those edges move, so its depth changes by that edge's shift.", "With r²SCAN+rVV10, VASP also relaxed the states that are stable or nearly so in a larger supercell, of 100 atoms whose images lie 15.1 Å apart, and corrected them likewise. That changed their energies by +0.03 eV at +2 and +0.08 eV at +1. In that cell they and the perfect crystal were last relaxed with four k-points in place of one, which by itself changed their energies by up to 0.02 eV. The results include those changes, while the structures are the first cell's. Any other charge takes the change of the nearest one that was repeated. Counting from the valence-band top, the first cell alone gave (+2/+1) not settled; (+1/0) not settled.", "The level (+2/+1) isn't given: a further electron may well be held like the one before it, but this method can't show how deeply. It isn't known whether the defect can turn negative.", "At a charge of +2, with five unpaired electrons and 93% of the atoms' spin on one Mn, it has 6 Te at 2.86 to 2.90 Å and 2 Sb at 3.43 Å.", "These energies put the crystal 2 meV per atom above its competing phases of other formulas, which is within the functional's error, so it is taken as level with them, which narrows the chemical potentials' range or fixes them. From its element at 0 K, whatever else that would form, it costs 1.04 eV less.", "Where Mn has a partly filled d or f shell, its levels are less sure, since r²SCAN misplaces such a shell.", "These further numbers aren't settled. By r²SCAN+rVV10's own states, at +5, +4, +3, +2 and +1, (+2/+1) lies 0.16 eV inside the conduction band.", "Whether a charge more negative than +1 is stable isn't known, since that turns on an energy that this method can't give.", "These numbers aren't settled, and are only for information. With the Fermi level at the valence-band top, the formation energy came out at 0.82 eV or less at a charge of +1 and 1.42 eV or less at 0. A bound isn't a run's energy, but that of the next charge with a weakly bound carrier added.", "No formation energy is given at a charge of +4, where the spin that lay lowest in PBEsol had some of its charge in a band, so that the one that was kept may be an excited state.", "The chemical potentials rest on energies at 0 K in r²SCAN+rVV10, by our DFT code, of the elements, the host and any competing phases, each relaxed within its symmetry and searched for lower magnetic states in small cells. Those phases were picked from lists of known and predicted crystals by earlier calculations and learned potentials' estimates, so one may have been missed. Unmeasured cells that seem to be only the host with a little of the guest weren't counted."], "on HSE06": ["Our DFT code then relaxed the perfect cell and four of the defect's structures in HSE06, on the same lattice but without dispersion forces. The perfect cell's atoms moved by up to 0.05 Å, which gained 0.05 eV, and the defect's structures were given the same moves beforehand. The valence-band top and the gap of 0.63 eV are HSE06's by our DFT code for the crystal's own cell, whose atoms were relaxed likewise, but on a k-mesh and with its symmetry kept. That widened the gap by 0.03 eV.", "At each structure's end our DFT code searched for a lower electronic state, with the net spin free. The atoms were held in that search, so it can miss a state that is lower only once they have moved. For the states that count it found none more than 0.03 eV lower.", "With r²SCAN+rVV10, VASP also relaxed the states that are stable or nearly so in a larger supercell, of 100 atoms whose images lie 15.1 Å apart, and corrected them likewise. That changed their energies by +0.03 eV at +2 and +0.08 eV at +1. In that cell they and the perfect crystal were last relaxed with four k-points in place of one, which by itself changed their energies by up to 0.02 eV. HSE06 wasn't run in that cell, and its energies at those charges are given the same changes. Any other charge takes the change of the nearest one that was repeated.", "As the Fermi level rises through the gap, the defect's charge seems to go from +2 to +1, then 0. (+2/+1) isn't settled: at a charge of +1, a further electron may well be held like the one before it, but this method can't show by how much. (+1/0) isn't settled: at a charge of +1, a further electron may well be held like the one before it, but this method can't show by how much. It isn't known whether the defect can turn negative.", "Counting from the valence-band top, the study from r²SCAN+rVV10's energies, in HSE06's gap of 0.60 eV on r²SCAN's structure, has (+2/+1) not settled; (+1/0) not settled. Not all of that study's levels are settled.", "At a charge of +2, with five unpaired electrons and 90% of the atoms' spin on one Mn, it has 6 Te at 2.89 to 2.92 Å and 2 Sb at 3.44 Å.", "In HSE06 some of the charge is in a band at a charge of +4, so that state is left out.", "The defect's own relaxation in HSE06 gained 0.01 eV at +2 and 0.11 eV at +1.", "Where Mn has a partly filled d or f shell, its levels are less sure, since its starting structures and spins come from semilocal functionals, and a hybrid too can misplace such a shell.", "These further numbers aren't settled. By HSE06's own states, at +4, +2 and +1, (+2/+1) lies 0.19 eV inside the conduction band."], "on DD-RSH-CAM": ["Our DFT code then relaxed the perfect cell and four of the defect's structures in DD-RSH-CAM, on the same lattice but without dispersion forces. The perfect cell's atoms moved by up to 0.02 Å, which gained 0.00 eV, and the defect's structures were given the same moves beforehand. The valence-band top and the gap of 0.47 eV are DD-RSH-CAM's by our DFT code for the crystal's own cell, whose atoms were relaxed likewise, but on a k-mesh and with its symmetry kept. That widened the gap by 0.01 eV. DD-RSH-CAM's share of exact exchange falls from 100% at short range to 3% at long range, which is the inverse of the crystal's electronic permittivity, and is half way between at 0.4 Å.", "At each structure's end our DFT code searched for a lower electronic state, with the net spin free. The atoms were held in that search, so it can miss a state that is lower only once they have moved. For the states that count it found none more than 0.03 eV lower.", "With r²SCAN+rVV10, VASP also relaxed the states that are stable or nearly so in a larger supercell, of 100 atoms whose images lie 15.1 Å apart, and corrected them likewise. That changed their energies by +0.03 eV at +2 and +0.08 eV at +1. In that cell they and the perfect crystal were last relaxed with four k-points in place of one, which by itself changed their energies by up to 0.02 eV. DD-RSH-CAM wasn't run in that cell, and its energies at those charges are given the same changes. Any other charge takes the change of the nearest one that was repeated.", "As the Fermi level rises through the gap, the defect's charge seems to go from +2 to +1, then 0. (+2/+1) isn't settled: at a charge of +1, a further electron may well be held like the one before it, but this method can't show by how much. (+1/0) isn't settled: at a charge of +1, a further electron may well be held like the one before it, but this method can't show by how much. It isn't known whether the defect can turn negative.", "Counting from the valence-band top, the study from r²SCAN+rVV10's energies, in HSE06's gap of 0.6 eV, has (+2/+1) not settled; (+1/0) not settled. Not all of that study's levels are settled.", "At a charge of +2, with five unpaired electrons and 93% of the atoms' spin on one Mn, it has 6 Te at 2.91 to 2.94 Å and 2 Sb at 3.44 Å.", "In DD-RSH-CAM some of the charge is in a band at a charge of +4, so that state is left out.", "The defect's own relaxation in DD-RSH-CAM gained 0.04 eV at +2 and 0.24 eV at +1.", "Where Mn has a partly filled d or f shell, its levels are less sure, since its starting structures and spins come from semilocal functionals, and a hybrid too can misplace such a shell.", "These further numbers aren't settled. By DD-RSH-CAM's own states, at +4, +2 and +1, (+2/+1) lies 0.22 eV inside the conduction band. The energy of so spread an electron depends on the cell. At its one k-point, the perfect crystal's lowest empty level lies 0.25 eV above the conduction-band bottom, and the electron gains up to 0.06 eV by exchange with itself."]}, "run_times": ["HSE06 single point, with a search for lower states, in our DFT code (50 atoms): 312 s on 8 vCPUs (AMD EPYC).", "HSE06 relaxation, with a search for lower states, in our DFT code, 5 runs (50 to 51 atoms): 275 to 1,342 s each on 8 vCPUs (AMD EPYC, Intel Xeon).", "HSE06 band edges of the host in our DFT code, 2 runs (10 atoms): 15 to 25 s each on 16 vCPUs (Intel Xeon).", "HSE06 relaxation of the host's own cell in our DFT code (10 atoms): 47 s on 8 vCPUs (AMD EPYC).", "DD-RSH-CAM single point, with a search for lower states, in our DFT code (50 atoms): 811 s on 8 vCPUs (Intel Xeon).", "DD-RSH-CAM relaxation, with a search for lower states, in our DFT code, 5 runs (50 to 51 atoms): 355 to 1,479 s each on 8 vCPUs (AMD EPYC, Intel Xeon).", "DD-RSH-CAM band edges of the host in our DFT code, 2 runs (10 atoms): 16 to 29 s each on 16 vCPUs (Intel Xeon).", "DD-RSH-CAM relaxation of the host's own cell in our DFT code (10 atoms): 58 s on 8 vCPUs (AMD EPYC).", "HSE06 single point of a reference in our DFT code (29 atoms): 716 s on 8 vCPUs (AMD EPYC).", "r²SCAN+rVV10 single point, with a search for lower states, in our DFT code, 2 runs (50 to 51 atoms): 153 to 322 s each on 8 vCPUs (Intel Xeon).", "r²SCAN+rVV10 single point of a reference in our DFT code (29 atoms): 79 s on 8 vCPUs (AMD EPYC)."]}